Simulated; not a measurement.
{"formula": "YRhGe2", "space_group": "Immm", "property": "surface energy and work function", "of": {"face": "(1 0 0)", "termination": "YRhGe2, with YRhGe2 at 2.13 Å beneath it as cut"}, "method": {"name": "r²SCAN on a slab", "program": "dft", "known_error": "In our r²SCAN tests, work functions were 0.2 eV too low on average and up to 0.7 (37 faces of 16 crystals), and five elements' mean surface energies within 21% of measurement; compounds' are untested."}, "notes": ["The surface stress is rough: in our test on one face of a metal, it went from 0.8 to 1.9 N/m with the mesh and the thickness.", "The cut breaks 19.9 Y–Ge (2.96 to 3.40 Å), 11.4 Y–Rh (3.17 to 3.23 Å) and 5.7 Rh–Ge (2.44 Å) bonds per nm², for the two new faces together.", "The slab is bare and stoichiometric. A learned potential (PET-OMat) chose its cut and starting positions, from which r²SCAN relaxed it. A reconstruction may have been missed, and no other thickness was tried."], "caution": "The crystal's structure or ground state is in some doubt; see the notes after the results.", "values": {"surface_energy_J_per_m2": 1.5, "work_function_eV": 4.28, "tensile_surface_stress_averaged_over_directions_N_per_m": 2.0, "outer_atoms_move_out_from_slab_middle_A": {"Y": {"least": -0.4, "greatest": -0.02}, "Rh": -0.09, "Ge": {"least": 0.05, "greatest": 0.2}}}, "structure": {"cell": {"a": 4.271, "b": 8.854, "c": 15.916}, "sites": [["Y", "4g", 0, 0.2364, 0], ["Y", "4i", 0, 0, 0.206], ["Rh", "8l", 0, 0.2481, 0.3534], ["Ge", "4i", 0, 0, 0.4214], ["Ge", "4j", 0.5, 0, 0.0773], ["Ge", "8l", 0, 0.3464, 0.1983]], "relaxed_in": "r²SCAN", "starting_structure": "a calculated one from the Open Quantum Materials Database", "slab": {"atoms": 80, "thickness_A": 10.7, "surface_cell": {"a": 8.85, "b": 15.92, "gamma": 90.0}}}, "ground_state": {"method": "r²SCAN", "program": "dft", "energy_above_hull_meV_per_atom": 0, "magnetic_order": "none"}, "notes_on_the_results": {"notes": ["The remaining notes are on the crystal's structure and ground state.", "Learned potentials relaxed some other structures of this formula and put them higher, and DFT didn't calculate them, so one may still be lower."]}, "run_times": {"this_property": ["The learned potential PET-OMat, first guess at the structure, which DFT may not use (16 atoms): 6 s on 4 vCPUs (Intel Xeon).", "The learned potential PET-OMat, screening and relaxations of candidate slabs, 3 runs (at most 112 atoms): from 54 s (1 face) to 5.9 min (14 faces) on 16 vCPUs (AMD EPYC), summing to 8.2 min.", "r²SCAN relaxation in a fixed cell, 3 runs (cell with vacuum, 6 steps): from 83 s (64 atoms, 25 k-points) to 92 s (80 atoms, 15 k-points) on 16 vCPUs, summing to 4.3 min.", "r²SCAN relaxation in a fixed cell (32 atoms, 45 k-points, cell with vacuum, 5 steps): 2.8 min on 4 vCPUs (Intel Xeon 6975P-C).", "r²SCAN single point, 4 runs: from 1.9 min (80 atoms, 28 k-points, cell with vacuum) to 3.2 min (32 atoms, 441 k-points) on 16 vCPUs, summing to 8.9 min.", "r²SCAN single point, 4 runs: from 2.2 min (32 atoms, 91 k-points, cell with vacuum) to 9.6 min (64 atoms, 49 k-points, cell with vacuum) on 4 vCPUs, summing to 19 min.", "Together these used 7.2 vCPU-hours.", "These runs were for 4 cuts of its faces together."]}}